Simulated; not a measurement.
{"formula": "Bi4MnS7", "space_group": "C2/m", "property": "band gap and magnetic moments under pressure", "method": {"name": "r²SCAN, from cells of slightly less and more volume with the shape and atoms relaxed, at 0 K", "program": "dft", "known_error": "In our tests of r²SCAN on nine mostly stiff crystals without moments, the gap's dE/d ln V was on average 1.0 eV from the measured one and its dE/dP 7 meV per GPa, though a soft crystal's error per GPa can be many times that, and those tests say nothing of a magnet's slopes."}, "notes": ["The remaining notes are on the crystal's structure and ground state.", "A non-collinear magnetic order, of which none was calculated, may be lower.", "The ground state's two gaps alone don't show whether spin–orbit coupling has inverted the bands.", "Without spin–orbit coupling, the gap in r²SCAN of a compound of Pb, Bi or Po can be far wider than the real one, as it is in PbTe and Bi₂Te₃.", "With spin–orbit coupling a gap in r²SCAN is usually too narrow, unless the bands are inverted, so it needn't be nearer the real one than the gap without.", "r²SCAN can choose the wrong magnetic order, or give one to a crystal that really has none."], "caution": "Some of these results are doubtful; see the notes after them.", "values": {"gap_slope_with_pressure_meV_per_GPa": -31.5, "gap_slope_with_log_volume_eV": 1.15, "least_direct_gap_slope_with_log_volume_eV": null, "log_moment_slope_with_log_volume": 0.06, "hydrostatic_bulk_modulus_GPa": 36.6}, "structure": {"cell": {"a": 12.923, "b": 3.978, "c": 11.99, "beta": 104.75}, "sites": [["Bi", "4i", 0.1204, 0, 0.4257], ["Bi", "4i", 0.3198, 0, 0.1595], ["Mn", "2a", 0, 0, 0], ["S", "2d", 0, 0.5, 0.5], ["S", "4i", 0.0317, 0, 0.8051], ["S", "4i", 0.2566, 0, 0.6403], ["S", "4i", 0.3516, 0, 0.9524]], "relaxed_in": "r²SCAN", "starting_structure": "a measured one from the Crystallography Open Database"}, "ground_state": {"method": "r²SCAN", "program": "dft", "energy_above_hull_meV_per_atom": 7, "band_gap_eV": 1.08, "band_gap_with_spin_orbit_eV": 0.39, "magnetic_order": "antiferromagnetic"}, "notes_on_the_results": {"notes": ["With 2% less and more volume (steps of 0.02 in ln V), and the shape and atoms relaxed, in the same magnetic order, the pressure changes by +0.80 and −0.66 GPa, which is a bulk modulus of 36.6 GPa. Each 1% of volume changes a by 0.31%, b by 0.21% and c by 0.48%, and the angles too.", "The r²SCAN gap changes by −27 meV when squeezed and by +20 meV when stretched, so dE/d ln V is 1.15 eV and dE/dP is −31.5 meV per GPa.", "The least direct gap changes by −25 meV when squeezed and by +17 meV when stretched. Those make no single slope. The squeezed side alone gives a dE/d ln V of 1.24 eV and the stretched side 0.83, and neither counts as a result.", "The integral of the spin density's size, which is 0.41 μB per atom, changes by −0.12% when squeezed and by +0.10% when stretched, so d ln m/d ln V is 0.06.", "Spin–orbit coupling more than halves the gap in r²SCAN, so these values, which leave it out, may be far off."]}, "run_times": {"this_property": ["r²SCAN relaxation in a fixed cell, 11 runs (24 atoms, 80 k-points, spin-polarised): from 32 s (4 steps) to 1.9 min (5 steps) on 16 vCPUs, summing to 12 min.", "r²SCAN single point with band energies, 3 runs (24 atoms, 80 k-points, bands at 37 k-points, spin-polarised): 34 to 52 s each on 16 vCPUs (AMD EPYC), summing to 2.1 min.", "Together these used 3.9 vCPU-hours."]}}